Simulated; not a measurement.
{"formula": "Mg2(O2)F5", "space_group": "Cmmm", "property": "band gap", "method": {"name": "HSE06, without phonons or spin–orbit coupling", "program": "dft", "known_error": "We have no test on such magnets, and in our tests on 44 magnetic insulators of 3d metals HSE06 missed the measured gap by 0.7 eV on average."}, "notes": ["The least direct gap is taken within one spin.", "HSE06's band edges were sought on its k-mesh, at points where the ground state's bands lie at or near their edges, and where its own levels pointed to a narrower gap. So a place that symmetry doesn't fix is usually taken from those bands, and is only rough.", "Coordinates of k are in the reciprocal axes of the conventional cell.", "The remaining notes are on the crystal's structure and ground state.", "r²SCAN can choose the wrong magnetic order, or give one to a crystal that really has none."], "caution": "The crystal's structure or ground state is in some doubt; see the notes after the results.", "values": {"band_gap_eV": 2.22, "gap_type": "indirect", "valence_top_at": "zone-boundary point k = (0, 1, 0.5)", "conduction_bottom_at": "near k = (0.52, 0, 0.5)", "least_direct_gap_eV": 2.25, "least_direct_gap_at": "zone-boundary point k = (0.5, 0.5, 0.5)", "sizes_of_the_largest_moments_within_atomic_spheres_μB": {"O": 0.28}}, "structure": {"cell": {"a": 3.917, "b": 12.561, "c": 4.015}, "sites": [["Mg", "4i", 0, 0.1541, 0], ["O", "4j", 0, 0.4545, 0.5], ["F", "2a", 0, 0, 0], ["F", "4i", 0, 0.3164, 0], ["F", "4j", 0, 0.145, 0.5]], "relaxed_in": "r²SCAN", "starting_structure": "a calculated one from the Alexandria database"}, "ground_state": {"method": "r²SCAN", "program": "dft", "energy_above_hull_meV_per_atom": 50, "band_gap_eV": 0.98, "magnetic_order": "ferromagnetic", "kind_of_order_is_decided_in_this_method": false}, "notes_on_the_results": {"notes": ["Both edges belong to the majority spin.", "The remaining notes are on the crystal's structure and ground state.", "The crystal's relaxation began in space group C2/m with 9 atoms in the primitive cell, and ended within 0.03 Å of the higher symmetry of space group Cmmm.", "The magnetic order is undecided, since the lowest states are too close to rank with confidence."]}, "run_times": {"this_property": ["HSE06 single point with band energies (9 atoms, 72 k-points, bands at 8 k-points, spin-polarised): 22 s on 16 vCPUs (AMD EPYC)."]}}